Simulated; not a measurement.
{"formula": "Ti7O13", "space_group": "P-1", "property": "relaxed structure and formation energy", "method": {"name": "r²SCAN+U (U = 1.4 eV on Ti)", "program": "dft", "known_error": "On oxides and halides with a U in our tests, it missed measured formation enthalpies by 0.03 eV per atom and volumes by 1% on average. Its competing phases and elements may have used any of our builds. Put on one zero, their energies agreed within 0.13 meV per atom in nine of ten, but about one magnetic run in fifty ended in another state."}, "notes": ["A learned potential took the relaxation's first steps, and DFT finished it. No distortion of lower symmetry was looked for, except any that an order of spins or orbitals brings, so the crystal may be unstable against one.", "The hull is built from a list of measured and predicted phases of these elements, in the same method. Most of those were relaxed by a learned potential and then loosely by DFT, which in a few left the potential's cell as it was.", "The energies of the metals with a U, and of O₂, F₂ and Cl₂, each have a shift that is fitted to measured formation enthalpies.", "A label such as Ti1 counts that element's sites, in the structure's order.", "The formation energy is relative to Ti's fitted energy and O₂'s fitted energy.", "Our list of phases has no other structure of this formula, so none was compared.", "In our tests on six oxides and oxyhalides of Ti or V with one d electron, the gap in r²SCAN with a U was 0.1 to 0.7 eV too narrow in three, but about 0.8 too wide in the three whose measured gaps are only 0.1 to 0.2 eV.", "r²SCAN+U can choose the wrong magnetic order, or give one to a crystal that really has none.", "A U can give moments to a compound with one d electron that really has none, as it does the metal SrVO₃, and VO₂, whose ions really pair."], "caution": "Some of these results are doubtful; see the notes after them.", "values": {"formation_energy_eV_per_atom": -3.266, "energy_above_hull_meV_per_atom": 3, "band_gap_eV": 0.54, "gap_is_direct": false, "least_direct_gap_eV": 0.69, "density_g_per_cm3": 4.23, "volume_Å3_per_atom": 10.65, "magnetic_order": "ferrimagnetic", "kind_of_order_is_decided_in_this_method": false, "net_moment_μB_per_formula_unit": 1.0, "dimensions_of_bonding": 3, "is_polar": false, "nearest_neighbours_Å": {"Ti–O": 1.8}, "neighbours": {"Ti1, Ti2 and Ti3": "6 O at 1.88 to 2.14 Å [TiO₆ octahedron, uneven bonds, angles 76 to 106°]", "Ti4, Ti5 and Ti6": "6 O at 1.80 to 2.26 Å [TiO₆ octahedron, uneven bonds, angles 75 to 105°]", "Ti7 and Ti8": "6 O at 1.87 to 2.11 Å [TiO₆ octahedron, uneven bonds, angles 78 to 98°]", "O1, O3, O5, O7, O8, O9, O12 and O13": "3 Ti at 1.80 to 2.11 Å", "O2": "4 Ti (1 at 2.00, 2 at 2.06 and 1 at 2.14 Å)", "O4 and O6": "4 Ti at 1.95 to 2.26 Å", "O10 and O11": "3 Ti at 1.88 to 2.05 Å"}, "shortest_distances_of_other_pairs_Å": {"Ti–Ti": 2.89}, "lowest_mixture_of_other_formulas": [{"formula": "TiO2", "space_group": "I4_1/amd", "share_of_atoms": 0.6, "formation_energy_eV_per_atom": -3.301, "structure_is_from": "the Materials Project"}, {"formula": "Ti3O5", "space_group": "Cmc2_1", "share_of_atoms": 0.4, "formation_energy_eV_per_atom": -3.22, "structure_is_from": "our own calculations"}], "energy_above_that_mixture_meV_per_atom": 3}, "measured": ["Measured at an unlisted temperature: a = 5.537 Å, b = 7.132 Å, c = 11.306 Å, α = 83.71°, β = 89.53° and γ = 71.50° (Journal of Solid State Chemistry, 1982; COD 1008196). The relaxed volume is 1.2% larger. In the measured cell, the relaxed fractional coordinates put every atom within 0.09 Å of its measured place.", "Measured: formation enthalpy -6178 kJ/mol, or -3.2016 eV/atom (298 K).", "Measured: formation enthalpy -6178 kJ/mol (298 K).", "Measured: volume 10.52 Å³/atom (diffraction)."], "structure": {"cell": {"a": 5.585, "b": 7.147, "c": 11.329, "alpha": 83.6, "beta": 89.39, "gamma": 71.47}, "sites": [["Ti", "1a", 0, 0, 0], ["Ti", "1c", 0, 0.5, 0], ["Ti", "2i", 0.2062, 0.2871, 0.5573], ["Ti", "2i", 0.2132, 0.7857, 0.5538], ["Ti", "2i", 0.2093, 0.4919, 0.2948], ["Ti", "2i", 0.215, 0.9963, 0.292], ["Ti", "2i", 0.3903, 0.2597, 0.8536], ["Ti", "2i", 0.3901, 0.7609, 0.8574], ["O", "2i", 0.0406, 0.4186, 0.8274], ["O", "2i", 0.0467, 0.5775, 0.5909], ["O", "2i", 0.1184, 0.7256, 0.9442], ["O", "2i", 0.132, 0.7357, 0.3773], ["O", "2i", 0.149, 0.8675, 0.7053], ["O", "2i", 0.2031, 0.0416, 0.4697], ["O", "2i", 0.2419, 0.9046, 0.1419], ["O", "2i", 0.291, 0.0273, 0.8944], ["O", "2i", 0.3153, 0.217, 0.2487], ["O", "2i", 0.3725, 0.3261, 0.011], ["O", "2i", 0.4372, 0.1844, 0.6858], ["O", "2i", 0.4529, 0.3464, 0.44], ["O", "2i", 0.5082, 0.4955, 0.7954]], "relaxed_in": "r²SCAN+U (U = 1.4 eV on Ti)", "before_relaxation": {"source": "a measured one from the Crystallography Open Database", "space_group": "P-1", "cell": {"a": 5.537, "b": 7.132, "c": 11.306, "alpha": 83.71, "beta": 89.53, "gamma": 71.5}, "sites": [["Ti", "1a", 0, 0, 0], ["Ti", "1c", 0, 0.5, 0], ["Ti", "2i", 0.2021, 0.2893, 0.5566], ["Ti", "2i", 0.2096, 0.7875, 0.5522], ["Ti", "2i", 0.2116, 0.4875, 0.2959], ["Ti", "2i", 0.2153, 0.989, 0.2924], ["Ti", "2i", 0.3873, 0.2634, 0.8542], ["Ti", "2i", 0.3947, 0.7602, 0.8522], ["O", "2i", 0.0332, 0.4234, 0.8326], ["O", "2i", 0.0572, 0.5704, 0.5906], ["O", "2i", 0.1124, 0.7345, 0.9485], ["O", "2i", 0.1312, 0.7397, 0.377], ["O", "2i", 0.1499, 0.8669, 0.7063], ["O", "2i", 0.2013, 0.0478, 0.4707], ["O", "2i", 0.242, 0.9038, 0.1407], ["O", "2i", 0.2799, 0.0277, 0.9003], ["O", "2i", 0.3204, 0.2123, 0.2481], ["O", "2i", 0.3667, 0.3297, 0.0132], ["O", "2i", 0.4266, 0.1846, 0.6858], ["O", "2i", 0.4462, 0.347, 0.4436], ["O", "2i", 0.4973, 0.4962, 0.797]]}}, "notes_on_the_results": {"notes": ["Through its 6 O, each Ti shares a face with 0 to 1 Ti, edges with 2 to 3 Ti, and corners with 7 to 8 Ti (Ti–O–Ti 120 to 141°).", "The TiO₂ in the mixture lies 8 meV per atom below its usual form, which is in space group P4_2/mnm (COD 9001681).", "The Ti₃O₅ in the mixture lies 24 meV per atom below a measured form, which is in space group C2/m (COD 2310725).", "The relaxed crystal is itself among the listed phases, one from the Materials Project, and the Materials Project or the COD lists a sample in its space group.", "The magnetic order is undecided, since the lowest states are too close to rank with confidence.", "Occupations of the d shells' natural orbitals, out of 1 for each spin, with U = 1.4 eV on Ti: Ti1, majority 0.83, 0.24, 0.22, 0.12, 0.11 and minority 0.22 × 2, 0.11, 0.10, 0.07; Ti2, majority 0.83, 0.27, 0.21, 0.12 × 2 and minority 0.23, 0.20, 0.11, 0.10, 0.06; Ti3, majority 0.84, 0.25, 0.20, 0.14, 0.12 and minority 0.23, 0.20, 0.13, 0.11, 0.07; Ti4, majority 0.29, 0.27, 0.23, 0.17, 0.15 and minority 0.28 × 2, 0.21, 0.17, 0.15. Other sites are left out.", "The electrons with a U may settle in several states, and this is the lowest that a search found in this cell.", "The band gap is indirect, from a point near k = (0.2, 0.49, 0.25) to the zone-boundary point k = (0.5, 0, 0). Both edges of the gap belong to the majority spin. The least direct gap within one spin lies at the zone-boundary point k = (0.5, 0, 0). Here k is in the reciprocal axes of the conventional cell."]}, "run_times": {"relaxation_and_ground_state": ["The learned potential PET-MAD, first guess at the structure, which DFT may not use (40 atoms): 16 s on 4 vCPUs (AMD EPYC).", "r²SCAN+U single point, 20 runs: from 12 s (40 atoms, 48 k-points, light settings) to 7.3 min (80 atoms, 120 k-points, spin-polarised) on 16 vCPUs (AMD EPYC), summing to 39 min.", "r²SCAN+U search for the lowest filling of the orbitals, 2 runs (40 atoms, 6 k-points, spin-polarised, light settings): 60 s to 6.8 min each on 4 vCPUs (AMD EPYC).", "r²SCAN+U relaxation, 3 runs (40 atoms): from 50 s (48 k-points, 10 steps) to 9.3 min (105 k-points, spin-polarised, 20 steps) on 16 vCPUs (AMD EPYC), summing to 11 min.", "r²SCAN+U single point, 12 runs (80 atoms, 24 k-points, spin-polarised, light settings): 2.2 to 3.6 min each on 16 vCPUs (AMD EPYC), summing to 34 min.", "r²SCAN+U single point with band energies, 3 runs (40 atoms, 240 k-points, spin-polarised): from 3.5 min (bands at 15 k-points) to 5.4 min (bands at 187 k-points) on 16 vCPUs (AMD EPYC), summing to 14 min.", "Together these used 26 vCPU-hours."]}}